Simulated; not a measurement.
{"formula": "ScTi2TaC4", "space_group": "I4/mmm", "property": "optical response and colour of a metal", "method": {"name": "r²SCAN", "program": "dft", "known_error": "In our tests on 21 metals, its reflectance near 633 nm missed the measured one by 4 percentage points in the median, but by 19 to 28 in copper, TiN and AuAl₂, and in an earlier test by 38 in VN."}, "notes": ["The spectrum is that of independent particles, without local fields or spin–orbit coupling. The free electrons' damping isn't calculated, but taken as 0.1 eV. The transitions between bands are smeared by 0.1 eV, and their lifetimes, which would smooth peaks and dips, are left out.", "A reflectance is a flat surface's at normal incidence, and the colour is that of its mirror reflection in daylight. They and ε are means over polarisations. The film is free-standing and has that mean ε, and the sunlight is AM1.5G. The sphere is far smaller than the wavelength, and a value for a range is a mean over photon energy.", "The lowest plasmon is taken as the first energy at which ε₁ rises through zero with an ε₂ under 2, or under 5 if that zero is sharp. The strongest peak of energy loss can lie far higher. Over 8 eV ε₁ often grazes zero, so the plasmon can be many eV wide, and another zero could have counted. Its energy hasn't been tested against measurement."], "structure": {"cell": {"a": 4.43, "c": 8.893}, "sites": [["Sc", "2a", 0, 0, 0], ["Ti", "4d", 0, 0.5, 0.25], ["Ta", "2b", 0, 0, 0.5], ["C", "4c", 0, 0.5, 0], ["C", "4e", 0, 0, 0.2555]], "relaxed_in": "r²SCAN", "starting_structure": "a calculated one from the Alexandria database"}, "values": {"unscreened_plasma_energy_of_free_electrons_eV": 3.59, "polarisation_of_plasmon_and_onset": "none, as they are those of the mean ε", "lowest_plasmon_eV": 16.28, "interband_onset_eV": null, "reflectance_percent": {"450 nm": 43, "550 nm": 46, "633 nm": 45, "650 nm": 46}, "permittivity_at_633_nm": {"ε1": 5.9, "ε2": 16}, "interband_ε2": {"0.5 eV": 31, "0.75 eV": 33, "1 eV": 27, "1.25 eV": 22, "1.5 eV": 18, "2 eV": 16, "3 eV": 14, "5 eV": 9.8}, "colour_CIELAB": {"L*": 73, "a*": -1, "b*": 3, "C*": 3}, "sunlight_absorbed_by_an_opaque_piece_percent": 50, "daylight_through_a_10_nm_film_percent": 28, "width_of_hyperbolic_range_eV": 0.0, "absorption_of_a_small_sphere_in_water_um2_per_um3": {"400 to 700 nm": 13, "700 to 1350 nm": 6.2}, "mean_interband_ε2_from_800_to_2500_nm": 26}, "ground_state": {"method": "r²SCAN", "program": "dft", "energy_above_hull_meV_per_atom": 41, "magnetic_order": "none"}, "notes_on_the_results": {"notes": ["The mean ε₁ first rises through zero at 0.89 eV, but with an ε₂ of 31 that is too damped to count as a plasmon. The lowest zero that is sharp, or has little loss, is the plasmon at 16.28 eV.", "The mean ε₂ of the transitions between bands is already over 1 at 0.3 eV, the lowest energy that is looked at, so no onset is given. A clear window, in which it stays under 1 just above the plasmon, is looked for only where the plasmon lies under 5 eV.", "At 633 nm, depending on the polarisation, it reflects 47% across c and 43% along c, a contrast of 4 points.", "The absorption of a small sphere of it in water has no strong, clear peak between 0.5 and 5 eV, but rises to 47 μm² per μm³ by 5 eV. The sphere's plasmon needs ε₁ near −3.5 and a small ε₂.", "From 5.68 eV to 6.22 eV, ε₁ is negative for one polarisation and positive for another, and that is the widest of several such stretches. But to count as hyperbolic it has to be larger in size than ε₂ in both, and no such range is 0.05 eV wide. Within that stretch it comes nearest at 5.80 eV, where ε is −0.69 + 9.2i across c and 0.34 + 8.7i along c."]}, "run_times": {"this_property": ["r²SCAN single point with independent-particle optics (8 atoms, 800 k-points, 400-point k-mesh for the optics, 85 bands, k·p interpolation between the k-points): 41 s on 4 vCPUs (AMD EPYC)."]}}